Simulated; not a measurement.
{"formula": "Y4C2F", "space_group": "Imma", "property": "Bader charges", "method": {"name": "r²SCAN, with Bader's analysis of the density", "program": "our DFT code", "known_error": "In our tests on over 100 crystals, our DFT code's and VASP's mean charges of an element differed by 0.01 e in the median, and by about 0.3 e at most, in perchlorates, where our DFT code's match a calculation with all the electrons."}, "notes": ["A Bader charge is not an oxidation state: in a salt it's usually smaller, and in an alloy it also counts how the atoms share the space.", "Our own script averages the atoms' charges, and gives any maximum of the density on a bond between two like atoms of a non-metal or metalloid to those atoms.", "Electrons between the atoms, as in an electride, count as an atom's unless the density has a maximum there."], "caution": "Some of these results are doubtful; see the notes after them.", "values": {"mean_charges_e": {"Y": null, "C": -2.38, "F": -0.94}, "mean_basin_volumes_Å3": {"Y": 17.7, "C": 20.4, "F": 14.1}, "electrons_outside_the_atoms_per_formula_unit": null}, "structure": {"cell": {"a": 7.212, "b": 7.282, "c": 10.117}, "sites": [["Y", "8h", 0, 0.0171, 0.2433], ["Y", "8i", 0.2299, 0.25, 0.0064], ["C", "4a", 0, 0, 0], ["C", "4c", 0.25, 0.25, 0.25], ["F", "4b", 0, 0, 0.5]], "relaxed_in": "r²SCAN", "starting_structure": "a calculated one from the Alexandria database"}, "ground_state": {"method": "r²SCAN", "program": "our DFT code", "energy_above_hull_meV_per_atom": 39, "magnetic_order": "none"}, "notes_on_the_results": {"notes": ["The density has maxima away from the nuclei, whose 0.58 electrons per formula unit belong to no atom.", "Some are so faint that a small change of the density could remove them. Y has +1.57 e with them and about +1.42 without, so its charge is not settled.", "The basins leave out 5% of the cell, where the density is under 0.001 electrons per bohr³ or belongs to no atom."]}, "run_times": {"this_property": ["Our DFT code, r²SCAN single point with Bader charges (14 atoms, 7×7×7 k-mesh): 11 s on 16 vCPUs (AMD EPYC)."]}}